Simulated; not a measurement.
{"formula": "Dy2GeO5", "space_group": "C2/c", "property": "dielectric response", "method": {"name": "r²SCAN perturbation theory, at 0 K", "program": "our DFT code", "known_error": "In our tests against measurements, in r²SCAN, electronic permittivities of main-group and closed-shell compounds were typically 4% too high (65 crystals), and static ones under 20 were 4% off (85, mostly measured at room temperature); in oxides with 4f in the core, three electronic ones were within 7% and four static ones under 30 were 1 to 22% off."}, "notes": ["The indices and the reflectance, at normal incidence, hold well below the gap and above the vibrations, and the polarisability is by Clausius and Mossotti's relation. A single permittivity is a mean over directions, and the single index and the reflectance follow from the mean electronic permittivity. The principal indices are listed lowest first, and the birefringence is their spread.", "Tensors have x along a and y in the plane of a and b, and a Born tensor is that of the atom at its site's listed position, with a row for each direction of the field. An element's sites are numbered in the structure's order.", "The listed frequencies are harmonic, at Γ and transverse, with each degenerate set given once. Stability away from Γ wasn't calculated.", "The remaining notes are on the crystal's structure and ground state.", "Dy is calculated as trivalent, with its 4f electrons held in the core, so their moment and levels are left out. Its PAW file is pslibrary's, regenerated with an added f projector that was set by agreement with VASP.", "The gap in r²SCAN is usually too narrow, but the 4f levels that are left out, above all Pr's and Tb's, can really lie inside a wide gap, and make the real one narrower still."], "values": {"static_permittivity": 11.6, "electronic_permittivity": 3.51, "ionic_permittivity": 8.1, "refractive_index": 1.87, "principal_refractive_indices": [1.859, 1.875, 1.884], "birefringence": 0.024, "reflectance_below_the_gap": 0.092, "electronic_polarisability_Å3_per_formula_unit": 12.2, "static_permittivity_tensor": [[10.3, 0, 0], [0, 12.0, 0], [0, 0, 12.6]], "electronic_permittivity_tensor": [[3.54, 0, 0.01], [0, 3.46, 0], [0.01, 0, 3.52]], "born_charges_e": [{"site": "Dy1", "mean": 3.76, "tensor": [[3.48, -0.15, -0.12], [-0.11, 3.77, -0.09], [-0.26, 0, 4.02]]}, {"site": "Dy2", "mean": 3.82, "tensor": [[3.95, 0.45, -0.06], [0.42, 3.73, 0.17], [0.21, 0.09, 3.79]]}, {"site": "Ge", "mean": 3.26, "tensor": [[3.48, 0.12, 0.27], [0.05, 3.19, 0.09], [0.16, 0.01, 3.12]]}, {"site": "O1", "mean": -2.45, "tensor": [[-2.92, 0.22, 0.43], [0.28, -2.09, -0.03], [0.45, 0.1, -2.36]]}, {"site": "O2", "mean": -2.06, "tensor": [[-1.46, -0.31, -0.37], [-0.25, -2.37, 0.36], [-0.41, 0.25, -2.36]]}, {"site": "O3", "mean": -2.15, "tensor": [[-2.05, -0.36, 0.17], [-0.44, -2.54, 0.13], [0.21, 0.15, -1.86]]}, {"site": "O4", "mean": -2.09, "tensor": [[-2.98, 0.27, 0.01], [0.32, -1.35, 0.19], [-0.04, 0.15, -1.94]]}, {"site": "O5", "mean": -2.08, "tensor": [[-1.5, -0.2, -0.34], [-0.21, -2.34, 0.2], [-0.32, 0.32, -2.4]]}], "infrared_active_frequencies_cm-1": [45, 78, 83, 86, 113, 116, 133, 139, 158, 165, 175, 175, 186, 195, 195, 209, 229, 254, 263, 269, 280, 293, 315, 324, 338, 352, 359, 376, 399, 401, 422, 441, 447, 479, 500, 529, 564, 710, 726, 731, 750, 782, 791, 809, 810], "permittivity_that_each_adds": [0.27, 0.18, 0.0, 0.08, 0.01, 0.03, 0.34, 0.27, 0.25, 0.04, 0.16, 0.43, 0.06, 0.65, 1.27, 0.16, 0.06, 0.03, 0.07, 0.0, 0.04, 0.41, 0.03, 0.29, 0.65, 0.54, 0.22, 0.2, 0.44, 0.0, 0.03, 0.0, 0.03, 0.02, 0.05, 0.32, 0.08, 0.1, 0.01, 0.06, 0.11, 0.0, 0.04, 0.08, 0.0], "other_optical_frequencies_cm-1": [65, 73, 86, 95, 105, 114, 123, 125, 132, 136, 144, 145, 165, 184, 187, 192, 198, 199, 205, 231, 259, 263, 271, 289, 321, 322, 343, 351, 368, 371, 389, 391, 404, 417, 449, 452, 457, 485, 553, 585, 731, 738, 777, 790, 793, 815, 818, 824], "highest_polar_longitudinal_frequency_cm-1": 864}, "structure": {"cell": {"a": 14.886, "b": 6.802, "c": 10.418, "beta": 121.99}, "sites": [["Dy", "8f", 0.0347, 0.2422, 0.4628], ["Dy", "8f", 0.1367, 0.1324, 0.8354], ["Ge", "8f", 0.1848, 0.405, 0.3101], ["O", "8f", 0.0177, 0.0983, 0.8987], ["O", "8f", 0.0831, 0.5015, 0.1376], ["O", "8f", 0.1155, 0.2001, 0.32], ["O", "8f", 0.1965, 0.1537, 0.6742], ["O", "8f", 0.2042, 0.4292, 0.9505]], "relaxed_in": "r²SCAN", "starting_structure": "a calculated one from the Materials Project"}, "ground_state": {"method": "r²SCAN", "program": "our DFT code", "energy_above_hull_meV_per_atom": 2, "magnetic_order_without_4f_moments": "none"}, "notes_on_the_results": {"notes": ["Of the 8.10 that the ions add to the mean permittivity, 1.27 comes from the vibration at 195 cm⁻¹ (kinetic energy 64% O, 20% Dy and 16% Ge) and 0.65 from that at 195 cm⁻¹ (51% Dy, 25% O and 23% Ge). The lowest vibration that adds 0.1 or more is at 45 cm⁻¹ (72% Dy and 19% O), and adds 0.27. The polar vibrations' mean frequency, weighted by what each adds and taken over inverse squares, is 158 cm⁻¹.", "The lowest optical vibration's kinetic energy is 72% Dy and 19% O, and the highest one's 85% O and 15% Ge.", "The structure's symmetry forbids piezoelectricity."]}, "run_times": {"this_property": ["Our DFT code, r²SCAN DFPT Γ-point phonons, permittivity and Born charges with their ground state (32 atoms, 24 k-points, 96-point k-mesh for the field's response in a reduced basis): 23 min on 16 vCPUs (AMD EPYC)."]}}